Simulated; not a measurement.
{"formula": "Tl3DyAs2O6", "space_group": "P-3m1", "property": "refractive index and optical absorption", "method": {"name": "r²SCAN by independent particles, moved to HSE06's gap, without excitons, local fields, phonons or spin–orbit coupling", "program": "our DFT code", "known_error": "We have no test with 4f electrons held in the core, and in our tests on 54 other crystals with direct gaps over 1.2 eV, it missed the refractive index measured below the gap by 3% on average."}, "notes": ["If p, d or f levels of Tl form a band edge, spin–orbit coupling mixes them, which can brighten a weak or forbidden transition, though not one that parity forbids, and can shrink the spread between polarisations. The 4f electrons of Dy are held in the core, so every transition from or to them is missing, and the real crystal can absorb light below these onsets.", "The onsets share the error of HSE06's gap. In our tests on 56 compounds of Tl, Pb or Bi, HSE06 without spin–orbit coupling missed the measured gap by 0.5 eV on average, and was usually too wide.", "The remaining notes are on the crystal's structure and ground state.", "Dy is calculated as trivalent, with its 4f electrons held in the core, so their moment and levels are left out. Its PAW file is pslibrary's, regenerated with an added f projector that was set by agreement with VASP.", "The gap in r²SCAN is usually too narrow, but the 4f levels that are left out, above all Pr's and Tb's, can really lie inside a wide gap, and make the real one narrower still.", "With spin–orbit coupling a gap in r²SCAN is usually too narrow, so it needn't be nearer the real one than the gap without.", "The ground state's values with spin–orbit coupling are our DFT code's without it, plus the changes that VASP finds in r²SCAN, since our DFT code can't add it with our PAW files that hold 4f electrons in the core."], "caution": "Some of these results are doubtful; see the notes after them.", "structure": {"cell": {"a": 5.928, "c": 7.262}, "sites": [["Tl", "1a", 0, 0, 0], ["Tl", "2d", "1/3", "2/3", 0.3223], ["Dy", "1b", 0, 0, 0.5], ["As", "2d", "1/3", "2/3", 0.7891], ["O", "6i", 0.1808, 0.8192, 0.6767]], "relaxed_in": "r²SCAN", "starting_structure": "a calculated one from the Alexandria database"}, "values": {"refractive_index_at_long_wavelengths": 2.17, "electronic_permittivity": 4.73, "refractive_index_at_589_nm": 2.27, "refractive_index_at_589_nm_by_polarisation": {"across c": 2.25, "along c": 2.3}, "birefringence_at_long_wavelengths": 0.019, "birefringence_at_589_nm": 0.042, "abbe_number": 17, "onset_of_direct_absorption_at_1_per_μm_eV": 3.59, "onset_above_band_gap_eV": 0.1, "onset_of_direct_absorption_at_10_per_μm_eV": 3.99, "direct_absorption_at_589_nm_per_μm": 0, "efficiency_of_an_ideal_solar_cell_0.5_μm_thick_by_direct_absorption_percent": 0.9}, "ground_state": {"method": "r²SCAN", "program": "our DFT code", "energy_above_hull_meV_per_atom": 16, "magnetic_order_without_4f_moments": "none"}, "notes_on_the_results": {"notes": ["Every transition is moved up by 0.55 eV, which makes the least direct gap 3.51 eV, as in HSE06. The band gap in HSE06 is 3.49 eV, and without phonons nothing is absorbed between the two.", "The transition across r²SCAN's least direct gap, at M, is forbidden or nearly so: its Kane energy 2|p|²/m is under 0.01 eV. The first transition at that point whose mean Kane energy is 1 eV or more lies 0.81 eV higher.", "Some polarisation reaches 1 per μm at 3.55 eV, and at 3.71 eV all of them do, a spread of 0.16 eV. By axis, it is first reached at 3.71 eV across c and 3.55 eV along c.", "Up to 11 eV, the mean ε₂, smoothed by 0.1 eV, has peaks of 6.3 at 5.0 eV, 5.6 at 6.3 eV and 6.2 at 7.7 eV.", "Spin–orbit coupling, which is left out, narrows the least direct gap by an estimated 0.18 eV, and may move the onsets by as much.", "The remaining notes are on the crystal's structure and ground state.", "The ground state's band edges weren't searched for again with spin–orbit coupling, so its gap with that may be too wide."]}, "run_times": {"this_property": ["Our DFT code, HSE06 single point with band energies (12 atoms, 4×4×4 k-mesh, bands at 2 k-points): 47 s on 16 vCPUs (Intel Xeon).", "Our DFT code, r²SCAN single point with independent-particle optics (12 atoms, 100 k-points, 107 bands, k·p interpolation between the k-points): 77 s on 4 vCPUs (Intel Xeon).", "Our DFT code, r²SCAN single point with independent-particle optics (12 atoms, 100 k-points, 1 k-point for the optics, 27 empty bands): 21 s on 4 vCPUs (Intel Xeon).", "Together these used 19 vCPU-minutes."]}}